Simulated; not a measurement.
{"formula": "Ag2CdSnSe2S2", "space_group": "Fmm2", "property": "point defect", "of": {"defect": "Sr on Ag's site"}, "method": {"name": "HSE06 supercell at one k-point, with the atoms held where r²SCAN+rVV10 left them after a search in PBEsol, and corrected for its size", "program": "VASP 6.6.1, with our DFT code for the band gap and the permittivities, and pydefect 0.10.1 for the correction"}, "notes": ["Charges from +1 to −1 were calculated, in a supercell of 48 atoms whose images lie 11.1 Å apart. There, at one mean-value k-point, away from Γ, VASP relaxed eleven defect structures with PBEsol, and then, with r²SCAN+rVV10, the best at each charge that the defect held. A relaxation stops, often at its first step in the second functional, once it is predicted to gain under 4 meV more in the first or 8 meV in the second, and that gain is counted. One that runs out of steps may have up to 50 meV left. The size correction (after Kumagai and Oba) uses a static permittivity of 9.5 to 10.8 by axis, from our DFT code's perturbation theory with r²SCAN. That functional gives this crystal a direct gap of only 0.35 eV, so the permittivity is a rough one, from a coarse k-mesh that avoids the points of high symmetry.", "Only the nearest neighbours are listed, so longer bonds may be left out.", "A shallow level's depth isn't the hybrid's own, since the model takes its mass and permittivity from the study in r²SCAN.", "The remaining notes are on the crystal's structure and ground state.", "r²SCAN+rVV10 puts Cu's and Ag's filled d levels too high, so such a compound's gap is typically 0.6 to 1.1 eV too narrow, and can close."], "structure": {"cell": {"a": 8.147, "b": 8.372, "c": 12.096}, "sites": [["Ag", "8b", 0.25, 0.25, 0], ["Cd", "4a", 0, 0, 0.2307], ["Sn", "4a", 0, 0, 0.7364], ["Se", "8c", 0, 0.2445, 0.8604], ["S", "8d", 0.2376, 0, 0.6143]], "relaxed_in": "r²SCAN+rVV10", "starting_structure": "a calculated one from the Open Quantum Materials Database"}, "values": {"host_band_gap_eV": 0.91, "stable_charges": [1, 0], "transition_levels": [{"charges": "+1/0", "above_valence_band_eV": 0.89, "below_conduction_band_eV": 0.01, "kind": "shallow donor"}]}, "ground_state": {"method": "r²SCAN+rVV10", "program": "our DFT code", "energy_above_hull_meV_per_atom": 24, "magnetic_order": "none"}, "notes_on_the_results": {"notes": ["VASP then ran HSE06 on two of the defect's structures and on the perfect cell, with the atoms held. Those are the states that were stable in r²SCAN or might become so, and the hybrid hasn't tested any other charge. The valence-band top is the perfect cell's highest level, moved by r²SCAN's step from its k-point to the true top, and the gap of 0.9 eV is HSE06's by our DFT code. These values leave out spin–orbit coupling, which hardly changes the ground state's gap.", "As the Fermi level rises through the gap, the defect's charge goes from +1 to 0. (+1/0) is shallow: no deeper state of its electron was found, and a hydrogen-like model with a calculated band mass of 0.11 free-electron masses binds it by roughly 0.015 eV. No negative state was found to be stable in the gap.", "Counting from the valence-band top, the study from r²SCAN+rVV10's energies, in the same gap, has (+1/0) shallow, about 0.015 eV from the conduction-band bottom by a hydrogen-like model.", "At a charge of +1, it has 2 S at 2.80 Å and 2 Se at 2.90 Å, where Ag had 2 S at 2.51 Å and 2 Se at 2.65 Å.", "At a charge of −1 the extra electrons spread widely from each of the search's usual starting structures that settled in PBEsol, whose conduction band lies too low. So four distorted starting structures were relaxed again at a k-point where that band lies 0.21 eV higher. The lowest structure that kept those electrons localised was relaxed in r²SCAN+rVV10 at the usual k-point, and kept them there too."], "on_the_method": {"known_error": "Twenty donors' levels were 0.13 eV from measured ones on average, but the eight deeper than 0.1 eV were 0.3 off and the worst 1.2."}}, "run_times": {"this_property": ["Our DFT code, r²SCAN single point, 2 runs (8 atoms): 11 s (45 k-points) and 28 s (180 k-points) on 4 vCPUs (AMD EPYC).", "Our DFT code, r²SCAN single point with band energies, 3 runs (8 atoms, 128 k-points): from 12 s (bands at 4 k-points) to 45 s (bands at 110 k-points) on 4 vCPUs (AMD EPYC), summing to 77 s.", "Our DFT code, HSE06 single point with band energies (8 atoms, 75 k-points, bands at 1 k-point): 93 s on 16 vCPUs (AMD EPYC).", "Our DFT code, HSE06 single point (8 atoms, 75 k-points): 62 s on 16 vCPUs (AMD EPYC).", "Our DFT code, r²SCAN single point with band energies (8 atoms, 5×5×5 k-mesh, bands at 4 k-points): 15 s on 4 vCPUs (AMD EPYC).", "Our DFT code, r²SCAN DFPT permittivity and Born charges with their ground state (8 atoms, 45 k-points): 8.3 min on 4 vCPUs (AMD EPYC).", "Our DFT code, r²SCAN DFPT Γ-point phonons with their ground state (8 atoms, 45 k-points): 12 min on 16 vCPUs (AMD EPYC).", "pydefect, finite-size charge corrections, 13 runs: 1 to 3 s each on 4 vCPUs (AMD EPYC), summing to 27 s.", "Its runs, timed or not, include those on the perfect crystal, and the semilocal search for the defect's structures."]}}